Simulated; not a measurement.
{"formula": "BaTeS3", "space_group": "Pnma", "property": "refractive index and optical absorption", "method": {"name": "r²SCAN+rVV10 by independent particles, moved to HSE06's gap, without excitons, local fields, phonons or spin–orbit coupling", "program": "dft", "known_error": "In our tests on 54 crystals with direct gaps over 1.2 eV, it missed the refractive index measured below the gap by 3% on average, while Abbe numbers were about a quarter too high, and absorption near the edge was often only half the measured."}, "notes": ["Local fields, which are strong in a molecule or a molecular ion, would lower the index most along its bonds, and can halve the birefringence. If p, d or f levels of Te form a band edge, spin–orbit coupling mixes them, which can brighten a weak or forbidden transition, though not one that parity forbids, and can shrink the spread between polarisations.", "The onsets share the error of HSE06's gap. In our tests on 150 semiconductors to which it gave 1 to 4 eV, HSE06 missed the measured gap by 0.3 eV on average, and was up to about 1 eV too narrow in ionic ones.", "Coordinates of k are in the reciprocal axes of the conventional cell.", "The remaining notes are on the crystal's structure and ground state.", "The gap in r²SCAN+rVV10 is typically 20 to 30% too narrow, by our tests."], "caution": "Some of these results are doubtful; see the notes after them.", "values": {"refractive_index_at_long_wavelengths": 2.53, "electronic_permittivity": 6.39, "refractive_index_at_589_nm": 2.75, "refractive_index_at_589_nm_by_polarisation": {"along a": 2.6, "along b": 2.85, "along c": 2.79}, "birefringence_at_long_wavelengths": 0.188, "birefringence_at_589_nm": 0.252, "abbe_number": 7.8, "onset_of_direct_absorption_at_1_per_μm_eV": 3.02, "onset_above_band_gap_eV": 0.34, "onset_of_direct_absorption_at_10_per_μm_eV": 3.2, "direct_absorption_at_589_nm_per_μm": 0, "efficiency_of_an_ideal_solar_cell_0.5_μm_thick_by_direct_absorption_percent": 3.9}, "structure": {"cell": {"a": 7.435, "b": 6.912, "c": 10.981}, "sites": [["Ba", "4c", 0.245, 0.25, 0.0869], ["Te", "4c", 0.4767, 0.25, 0.7552], ["S", "4c", 0.1309, 0.25, 0.5556], ["S", "8d", 0.1232, 0.514, 0.8416]], "relaxed_in": "r²SCAN+rVV10", "starting_structure": "a calculated one from the Materials Project"}, "ground_state": {"method": "r²SCAN+rVV10", "program": "dft", "energy_above_hull_meV_per_atom": 0, "magnetic_order": "none"}, "notes_on_the_results": {"notes": ["Every transition is moved up by 0.56 eV, which makes the least direct gap 2.91 eV, as in HSE06. The band gap in HSE06 is 2.68 eV, and without phonons nothing is absorbed between the two.", "The transition across r²SCAN+rVV10's least direct gap, at a point near k = (0, 0, 0.26), is forbidden or nearly so: its Kane energy 2|p|²/m is under 0.01 eV. The first transition at that point whose mean Kane energy is 1 eV or more lies 0.50 eV higher.", "Some polarisation reaches 1 per μm at 2.99 eV, and at 3.11 eV all of them do, a spread of 0.13 eV. By axis, it is first reached at 3.11 eV along a, 3.06 eV along b and 2.99 eV along c.", "Up to 10 eV, the mean ε₂, smoothed, has peaks of 9.1 at 3.4 eV, 8.3 at 4.6 eV, 7.1 at 5.7 eV and 8.6 at 7.2 eV.", "Sunlight (AM1.5G) offers 4.2 mA/cm² above the band gap of 2.68 eV, of which a film 500 nm thick on a mirror, with no reflection at its front, absorbs 1.8 by direct transitions. With only the radiative loss of a perfect absorber with that gap, a film's efficiency would be 3.9%.", "Spin–orbit coupling, which is left out, narrows the least direct gap by 0.06 eV, and may move the onsets by as much."]}, "run_times": {"this_property": ["HSE06 single point with band energies (20 atoms, 24 k-points, bands at 3 k-points): 21 s on 32 vCPUs (AMD EPYC).", "r²SCAN+rVV10 single point with independent-particle optics, 2 runs (20 atoms, 36 k-points): 37 s (1 k-point for the optics, 57 empty bands) and 11 min (120 empty bands) on 4 vCPUs (AMD EPYC).", "Together these used 59 vCPU-minutes."]}}